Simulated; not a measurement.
{"material": "Sr(001) on ZrN(110) (rock salt structure)", "family": "metal films on conducting carbides and nitrides", "design": {"metal": "Sr(001)", "substrate": "ZrN(110)"}, "interface": "Sr(001) on ZrN(110) (rock salt structure)", "metal_structure": "fcc", "model": "A clean film on a clean face, at 0 K. It is strained to a common cell with at least six of its atoms to a layer, and never to a smaller one or a multiple of that, even where the two lattices match, so it usually meets the face at many different sites. The work of adhesion is the work to part them, or twice the metal's surface energy if that is less. The contact angle follows from it by the Young–Dupré equation.", "method": "r²SCAN+rVV10 with PAW at 450 eV, in the DFT code. The learned potential PET-MAD searched for the face's reconstruction and the film's placing, and DFT relaxed the lowest that it found, with the ceramic's lower half held and the film's outer layers rigid. There is no dipole correction. Each material's crystal and surface energy, and an insulator's band edges, were calculated once beforehand, and aren't among this design's timed runs.", "check_against_measurements": {"summary": "The work of adhesion was compared with published wetting, mostly read at second hand (Samsonov 1980, Xiao 1996, Nicholas 1998, Frage 2002, and others). Nearly all is of liquid drops, whose works were divided by 0.78, the median ratio of the liquids' measured tensions to the calculated surface energies. Only six pairs on these crystals were scored, too few for a verdict. Changes between Ag, Cu, Co and Ni on TiN were 0.89 J/m² off, against 1.68 for predicting none. The one change of substrate was 2.7 J/m² off, against a single doubtful angle for Co on ZrN, so the least change is supported only for a change of metal. On TiN and TiC, Ag, Cu, Co and Sn came out 0.5 to 1.2 J/m² too high. Pairs that reacted in the laboratory or were disputed were left out, though some are allowed here, such as Co on TiC. The angle was not scored, and the height is unchecked. Those six are all on the rock salt structure. Two that were found later, Cu on Mo₂C and Ag on Ti₂SnC, were missed by 0.1 and 0.2 J/m². The second was calculated to wet fully, so its value is just twice silver's surface energy. The other structures are unchecked, as are films of Sb, Bi and compounds.", "properties": {"work of adhesion": {"bar": "missed, with an error in a change of 1.30 J/m² where at most 0.45 was allowed, on 4 independent changes where 8 were needed", "least_change_taken_as_resolved": "1.5 J/m²"}}}, "caution": "Some of these results are doubtful; see the notes after them.", "work_of_adhesion_J_per_m2": 0.84, "work_to_part_J_per_m2": 1.93, "work_to_part_before_sides_relax_J_per_m2": 2.49, "work_to_part_by_PET_MAD_J_per_m2": 1.79, "given_back_as_sides_relax_J_per_m2": {"film": 0.49, "ceramic": 0.07}, "contact_angle_degrees": 0, "metal_surface_energy_J_per_m2": 0.42, "ceramic_surface_energy_mean_of_both_faces_J_per_m2": 3.06, "first_layer_above_highest_ceramic_atom_angstrom": 2.02, "first_layer_to_nearest_ceramic_atom": {"Sr–Zr": {"least_angstrom": 3.37, "mean_angstrom": 3.44, "film_atoms": 7, "film_atoms_near_the_least": 7, "near_means_within_angstrom": 0.35}, "Sr–N": {"least_angstrom": 2.54, "mean_angstrom": 2.55, "film_atoms": 7, "film_atoms_near_the_least": 7, "near_means_within_angstrom": 0.35}}, "in_the_top_angstrom_of_a_cell_of_the_bare_face": "1 N and 1 Zr", "area_angstrom2": 133.3, "film_principal_strains": [0.0671, -0.0298], "angle_as_laid_between_film_shortest_in_plane_bond_and_face_shortest_repeat_degrees": 27.9, "k_mesh": [3, 2, 1], "structure_relaxed_by_PET_MAD": {"cell_angstrom": [[-9.71, 0.0, 0.0], [-3.237, -13.731, 0.0], [0.0, 0.0, 30.818]], "elements": ["Zr", "Zr", "Zr", "Zr", "Zr", "Zr", "Zr", "Zr", "Zr", "N", "N", "N", "N", "N", "N", "N", "N", "N", "Zr", "Zr", "Zr", "Zr", "Zr", "Zr", "Zr", "Zr", "Zr", "N", "N", "N", "N", "N", "N", "N", "N", "N", "Zr", "Zr", "Zr", "Zr", "Zr", "Zr", "Zr", "Zr", "Zr", "N", "N", "N", "N", "N", "N", "N", "N", "N", "Zr", "Zr", "Zr", "Zr", "Zr", "Zr", "Zr", "Zr", "Zr", "N", "N", "N", "N", "N", "N", "N", "N", "N", "Zr", "Zr", "Zr", "Zr", "Zr", "Zr", "Zr", "Zr", "Zr", "N", "N", "N", "N", "N", "N", "N", "N", "N", "Zr", "Zr", "Zr", "Zr", "Zr", "Zr", "Zr", "Zr", "Zr", "N", "N", "N", "N", "N", "N", "N", "N", "N", "Sr", "Sr", "Sr", "Sr", "Sr", "Sr", "Sr", "Sr", "Sr", "Sr", "Sr", "Sr", "Sr", "Sr", "Sr", "Sr", "Sr", "Sr", "Sr", "Sr", "Sr", "Sr", "Sr", "Sr", "Sr", "Sr", "Sr", "Sr"], "positions_angstrom": [[-8.09, -6.864, 5.529], [-8.09, -2.287, 5.529], [-4.854, -6.864, 5.529], [-4.854, -2.287, 5.529], [-8.09, -11.441, 5.529], [-11.327, -6.864, 5.529], [-1.617, -2.287, 5.529], [-4.854, -11.441, 5.529], [-11.327, -11.441, 5.529], [-8.091, -9.154, 5.5], [-8.091, -4.577, 5.5], [-4.854, -9.154, 5.5], [-4.854, -4.577, 5.5], [-8.091, -13.731, 5.5], [-11.327, -9.154, 5.5], [-1.617, -4.577, 5.5], [-4.854, -13.731, 5.5], [-11.327, -13.731, 5.5], [-9.708, -9.153, 6.931], [-9.708, -4.576, 6.931], [-6.472, -9.153, 6.931], [-6.472, -4.576, 6.931], [-9.708, -13.73, 6.931], [-3.235, -9.153, 6.931], [-3.235, -4.576, 6.931], [-6.472, -13.73, 6.931], [-12.945, -13.73, 6.931], [-9.709, -6.865, 6.994], [-9.709, -2.288, 6.994], [-6.472, -6.865, 6.994], [-6.472, -2.288, 6.994], [-9.709, -11.442, 6.994], [-3.236, -6.865, 6.994], [-3.236, -2.288, 6.994], [-6.472, -11.442, 6.994], [-3.236, -11.442, 6.994], [-8.091, -6.866, 8.634], [-8.091, -2.288, 8.634], [-4.855, -6.866, 8.634], [-4.855, -2.288, 8.634], [-8.091, -11.443, 8.634], [-1.618, -6.866, 8.634], [-1.618, -2.288, 8.634], [-4.855, -11.443, 8.634], [-11.328, -11.443, 8.634], [-8.091, -9.154, 8.634], [-8.091, -4.577, 8.634], [-4.855, -9.154, 8.634], [-4.855, -4.577, 8.634], [-4.855, 0.0, 8.634], [-11.328, -9.154, 8.634], [-1.618, -4.577, 8.634], [-1.618, 0.0, 8.634], [-8.091, 0.0, 8.634], [-9.711, -9.146, 10.272], [-9.712, -4.582, 10.271], [-6.476, -9.148, 10.288], [-6.475, -4.581, 10.289], [-6.471, 0.001, 10.275], [-3.241, -9.148, 10.27], [-3.241, -4.584, 10.273], [-3.244, 0.001, 10.275], [-0.003, 0.001, 10.273], [-9.708, -6.864, 10.269], [-9.708, -2.286, 10.257], [-6.473, -6.865, 10.274], [-6.471, -2.289, 10.252], [-9.707, -11.441, 10.256], [-3.239, -6.866, 10.269], [-3.239, -2.289, 10.257], [-6.476, -11.442, 10.251], [-3.238, -11.444, 10.256], [-8.091, -6.861, 11.995], [-8.078, -2.265, 11.937], [-4.864, -6.868, 11.994], [-4.874, -2.275, 11.95], [-8.082, -11.453, 11.949], [-11.334, -6.865, 11.979], [-1.626, -2.274, 11.947], [-4.879, -11.462, 11.936], [-11.33, -11.454, 11.945], [-8.094, -9.156, 11.961], [-8.095, -4.568, 11.961], [-4.853, -9.164, 11.96], [-4.856, -4.574, 11.962], [-8.093, -13.731, 11.967], [-11.332, -9.163, 11.94], [-1.616, -4.568, 11.941], [-4.874, -13.739, 11.934], [-11.313, -13.722, 11.935], [-9.715, -9.196, 13.427], [-9.71, -4.505, 13.43], [-6.477, -9.213, 13.465], [-6.476, -4.512, 13.469], [-9.714, -13.712, 13.459], [-3.241, -9.22, 13.43], [-3.239, -4.527, 13.426], [-6.476, -13.738, 13.459], [-12.95, -13.724, 13.407], [-9.706, -6.869, 13.519], [-9.699, -2.298, 13.431], [-6.474, -6.872, 13.54], [-6.475, -2.284, 13.542], [-9.704, -11.443, 13.453], [-3.243, -6.875, 13.519], [-3.244, -2.298, 13.456], [-6.473, -11.456, 13.542], [-3.25, -11.442, 13.434], [-8.081, -6.827, 15.614], [-8.409, -11.362, 15.712], [-11.596, -15.88, 15.644], [-14.565, -20.599, 15.556], [-14.576, -6.904, 15.609], [-4.6, -11.58, 15.645], [-7.788, -16.09, 15.707], [-3.365, -5.632, 19.33], [-5.737, -9.6, 19.205], [-8.12, -13.73, 19.275], [-10.487, -17.831, 19.212], [-9.629, -8.07, 19.329], [-11.802, -11.899, 19.192], [-14.131, -15.542, 19.177], [-6.503, -6.855, 22.286], [-8.814, -10.779, 22.286], [-11.126, -14.702, 22.286], [-13.438, -18.625, 22.286], [-12.513, -8.817, 22.286], [-5.116, -12.74, 22.286], [-7.427, -16.664, 22.286], [-3.497, -5.875, 25.318], [-5.809, -9.798, 25.318], [-8.121, -13.721, 25.318], [-10.433, -17.644, 25.318], [-9.508, -7.836, 25.318], [-11.82, -11.76, 25.318], [-14.132, -15.683, 25.318]]}, "structure_relaxed_by_DFT": {"cell_angstrom": [[-9.71, 0.0, 0.0], [-3.237, -13.731, 0.0], [0.0, 0.0, 30.818]], "elements": ["Zr", "Zr", "Zr", "Zr", "Zr", "Zr", "Zr", "Zr", "Zr", "N", "N", "N", "N", "N", "N", "N", "N", "N", "Zr", "Zr", "Zr", "Zr", "Zr", "Zr", "Zr", "Zr", "Zr", "N", "N", "N", "N", "N", "N", "N", "N", "N", "Zr", "Zr", "Zr", "Zr", "Zr", "Zr", "Zr", "Zr", "Zr", "N", "N", "N", "N", "N", "N", "N", "N", "N", "Zr", "Zr", "Zr", "Zr", "Zr", "Zr", "Zr", "Zr", "Zr", "N", "N", "N", "N", "N", "N", "N", "N", "N", "Zr", "Zr", "Zr", "Zr", "Zr", "Zr", "Zr", "Zr", "Zr", "N", "N", "N", "N", "N", "N", "N", "N", "N", "Zr", "Zr", "Zr", "Zr", "Zr", "Zr", "Zr", "Zr", "Zr", "N", "N", "N", "N", "N", "N", "N", "N", "N", "Sr", "Sr", "Sr", "Sr", "Sr", "Sr", "Sr", "Sr", "Sr", "Sr", "Sr", "Sr", "Sr", "Sr", "Sr", "Sr", "Sr", "Sr", "Sr", "Sr", "Sr", "Sr", "Sr", "Sr", "Sr", "Sr", "Sr", "Sr"], "positions_angstrom": [[-8.09, -6.864, 5.529], [-8.09, -2.287, 5.529], [-4.854, -6.864, 5.529], [-4.854, -2.287, 5.529], [-8.09, -11.441, 5.529], [-11.327, -6.864, 5.529], [-1.617, -2.287, 5.529], [-4.854, -11.441, 5.529], [-11.327, -11.441, 5.529], [-8.091, -9.154, 5.5], [-8.091, -4.577, 5.5], [-4.854, -9.154, 5.5], [-4.854, -4.577, 5.5], [-8.091, -13.731, 5.5], [-11.327, -9.154, 5.5], [-1.617, -4.577, 5.5], [-4.854, -13.731, 5.5], [-11.327, -13.731, 5.5], [-9.708, -9.153, 6.931], [-9.708, -4.576, 6.931], [-6.472, -9.153, 6.931], [-6.472, -4.576, 6.931], [-9.708, -13.73, 6.931], [-3.235, -9.153, 6.931], [-3.235, -4.576, 6.931], [-6.472, -13.73, 6.931], [-12.945, -13.73, 6.931], [-9.709, -6.865, 6.994], [-9.709, -2.288, 6.994], [-6.472, -6.865, 6.994], [-6.472, -2.288, 6.994], [-9.709, -11.442, 6.994], [-3.236, -6.865, 6.994], [-3.236, -2.288, 6.994], [-6.472, -11.442, 6.994], [-3.236, -11.442, 6.994], [-8.091, -6.866, 8.634], [-8.091, -2.288, 8.634], [-4.855, -6.866, 8.634], [-4.855, -2.288, 8.634], [-8.091, -11.443, 8.634], [-1.618, -6.866, 8.634], [-1.618, -2.288, 8.634], [-4.855, -11.443, 8.634], [-11.328, -11.443, 8.634], [-8.091, -9.154, 8.634], [-8.091, -4.577, 8.634], [-4.855, -9.154, 8.634], [-4.855, -4.577, 8.634], [-4.855, 0.0, 8.634], [-11.328, -9.154, 8.634], [-1.618, -4.577, 8.634], [-1.618, 0.0, 8.634], [-8.091, 0.0, 8.634], [-9.711, -9.154, 10.293], [-9.709, -4.575, 10.293], [-6.474, -9.153, 10.302], [-6.472, -4.578, 10.302], [-6.472, 0.005, 10.302], [-3.236, -9.156, 10.294], [-3.234, -4.576, 10.292], [-3.237, -0.004, 10.302], [0.0, 0.001, 10.292], [-9.708, -6.862, 10.277], [-9.706, -2.288, 10.262], [-6.473, -6.865, 10.284], [-6.47, -2.288, 10.259], [-9.706, -11.441, 10.267], [-3.238, -6.868, 10.277], [-3.24, -2.29, 10.267], [-6.476, -11.443, 10.259], [-3.241, -11.442, 10.262], [-8.091, -6.862, 11.977], [-8.073, -2.267, 11.933], [-4.855, -6.869, 11.977], [-4.871, -2.279, 11.95], [-8.075, -11.452, 11.949], [-11.327, -6.865, 11.962], [-1.619, -2.274, 11.954], [-4.873, -11.464, 11.932], [-11.326, -11.457, 11.954], [-8.095, -9.149, 11.878], [-8.092, -4.577, 11.88], [-4.853, -9.153, 11.881], [-4.852, -4.582, 11.877], [-8.091, -13.731, 11.898], [-11.332, -9.159, 11.864], [-1.614, -4.571, 11.864], [-4.857, -13.742, 11.882], [-11.325, -13.72, 11.882], [-9.72, -9.178, 13.377], [-9.712, -4.517, 13.391], [-6.473, -9.22, 13.425], [-6.473, -4.513, 13.424], [-9.707, -13.735, 13.415], [-3.233, -9.216, 13.391], [-3.226, -4.555, 13.376], [-6.476, -13.729, 13.415], [-12.946, -13.731, 13.367], [-9.706, -6.851, 13.507], [-9.69, -2.29, 13.424], [-6.473, -6.863, 13.505], [-6.47, -2.285, 13.546], [-9.699, -11.432, 13.423], [-3.24, -6.87, 13.507], [-3.248, -2.296, 13.423], [-6.476, -11.443, 13.546], [-3.256, -11.437, 13.425], [-8.071, -6.834, 15.519], [-8.506, -11.342, 15.658], [-11.532, -15.922, 15.553], [-14.565, -20.592, 15.497], [-14.585, -6.897, 15.518], [-4.654, -11.537, 15.553], [-7.684, -16.121, 15.656], [-3.348, -5.566, 19.019], [-5.741, -9.458, 18.798], [-8.113, -13.734, 18.956], [-10.478, -17.992, 18.801], [-9.639, -8.151, 19.022], [-11.776, -11.867, 18.761], [-14.144, -15.583, 18.755], [-6.494, -6.859, 21.922], [-8.806, -10.782, 21.922], [-11.118, -14.706, 21.922], [-13.429, -18.629, 21.922], [-12.505, -8.821, 21.922], [-5.107, -12.744, 21.922], [-7.419, -16.667, 21.922], [-3.488, -5.878, 24.955], [-5.8, -9.802, 24.955], [-8.112, -13.725, 24.955], [-10.424, -17.648, 24.955], [-9.499, -7.84, 24.955], [-11.811, -11.763, 24.955], [-14.123, -15.686, 24.955]]}, "work_of_adhesion_is_capped": "The calculated work to part is larger than the metal's own work of cohesion, so the work of adhesion is the latter. The work to part is the interface's, and a margin of under about 0.1 J/m² doesn't settle which would break first.", "notes_on_the_results": {"warnings": ["The first layer's atoms have moved sideways against one another by 1.5 Å in rms, so that layer has turned or rearranged under the rest of the film, and the results are for that structure. In PET-MAD this placing takes 1.79 J/m² to part, against a median of 1.74 for all 16."]}, "run_times": ["search of a film's placings with PET-MAD (136 atoms): 149 s on 16 vCPUs (AMD EPYC).", "r²SCAN+rVV10 relaxation of a slab, 6 runs (28 to 136 atoms): 22 to 666 s each on 16 vCPUs (AMD EPYC)."]}